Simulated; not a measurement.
{"series": "Ions by the loss of F from RuFₙCl, in the gas", "what_changes": "the number of F ligands, n", "about": "These values are gathered from the members' own records, and the series may have further members that aren't given here. A pair of members is compared in the methods that have both. The methods disagree on it if two put it in opposite orders, each by more than any stated margin, and it's otherwise too close to tell if one is within that margin. Signs are counted likewise. A percentage is null where the mean size is within the margin. Agreement between methods doesn't show that they're right.", "quantities": [{"quantity": "the threshold at 0 K of dissociative attachment, with the electron on what is lost, in eV", "methods_and_checks": ["A threshold is the least energy that an electron has to bring for the parts at rest, with no barrier or resonance calculated, and a negative one means that the step gives out energy. Single points in PySCF, in a triple-zeta basis with diffuse functions (quadruple zeta for CCSD(T)), on ωB97X-D3(BJ) structures, with a shared spin–orbit shift and, unless the value is vertical, zero-point energy. A member may never have been made. Each ion has the lowest form that any start reached. Other isomers weren't searched for, and may lie lower. Thresholds of attachment aren't checked against measurements."], "members": [{"member": "e⁻ + RuFCl → RuCl + F⁻", "ωB97M-V": 1.39, "PBE0-D3(BJ)": 1.59, "r²SCAN-D4": 1.84, "B2GP-PLYP-D3(BJ)": 1.48, "CCSD(T)": 1.65}, {"member": "e⁻ + RuF2Cl → RuFCl + F⁻", "ωB97M-V": 0.02, "PBE0-D3(BJ)": 0.14, "r²SCAN-D4": 0.41, "B2GP-PLYP-D3(BJ)": -0.02, "CCSD(T)": -0.02}, {"member": "e⁻ + RuF3Cl → RuF2Cl + F⁻", "note": "The singlet of RuF3Cl lies too close to its quintet to be sure of its spin.", "ωB97M-V": -0.36, "PBE0-D3(BJ)": -0.09, "r²SCAN-D4": 0.36, "B2GP-PLYP-D3(BJ)": -0.22, "CCSD(T)": -0.18}], "agreement": {"margin": 0.05, "all methods": {"on_each_member's_sign": {"agree": 1, "disagree": 1, "too_close_to_tell": 1}, "on_each_pair's_order": {"agree": 2, "disagree": 0, "too_close_to_tell": 1}}, "PBE0-D3(BJ) against ωB97M-V": {"on_each_member's_sign": {"agree": 2, "disagree": 0, "too_close_to_tell": 1}, "on_each_pair's_order": {"agree": 3, "disagree": 0}, "mean_difference": 0.197, "mean_absolute_difference_as_percent_of_the_mean_size": 33.3, "mean_absolute_difference_in_changes_between_members_as_percent_of_their_mean_size": 8.6}, "r²SCAN-D4 against ωB97M-V": {"on_each_member's_sign": {"agree": 1, "disagree": 1, "too_close_to_tell": 1}, "on_each_pair's_order": {"agree": 2, "disagree": 0, "too_close_to_tell": 1}, "mean_difference": 0.52, "mean_absolute_difference_as_percent_of_the_mean_size": 88.1, "mean_absolute_difference_in_changes_between_members_as_percent_of_their_mean_size": 18.9}, "B2GP-PLYP-D3(BJ) against ωB97M-V": {"on_each_member's_sign": {"agree": 2, "disagree": 0, "too_close_to_tell": 1}, "on_each_pair's_order": {"agree": 3, "disagree": 0}, "mean_difference": 0.0633, "mean_absolute_difference_as_percent_of_the_mean_size": 15.3, "mean_absolute_difference_in_changes_between_members_as_percent_of_their_mean_size": 10.3}, "CCSD(T) against ωB97M-V": {"on_each_member's_sign": {"agree": 2, "disagree": 0, "too_close_to_tell": 1}, "on_each_pair's_order": {"agree": 3, "disagree": 0}, "mean_difference": 0.133, "mean_absolute_difference_as_percent_of_the_mean_size": 27.1, "mean_absolute_difference_in_changes_between_members_as_percent_of_their_mean_size": 17.1}}}, {"quantity": "the threshold at 0 K of dissociative ionisation, in eV", "methods_and_checks": ["A threshold is the least energy that an electron has to bring for the parts at rest, with no barrier or resonance calculated, and a negative one means that the step gives out energy. Single points in PySCF, in a triple-zeta basis with diffuse functions (quadruple zeta for CCSD(T)), on ωB97X-D3(BJ) structures, with a shared spin–orbit shift and, unless the value is vertical, zero-point energy. A member may never have been made. Each ion has the lowest form that any start reached. Other isomers weren't searched for, and may lie lower. The check that follows covers only the members that are marked as within it. On 16 measured thresholds of dissociative ionisation (of halomethanes, three hydrides and three carbonyls), ωB97M-V is off by a mean of 0.25 eV (2.1%), which passes the limit of 3% that was set beforehand, as do its trends."], "members": [{"member": "e⁻ + RuFCl → RuCl⁺ + F + 2 e⁻", "ωB97M-V": 13.02, "PBE0-D3(BJ)": 12.96, "r²SCAN-D4": 13.18, "B2GP-PLYP-D3(BJ)": 13.01, "CCSD(T)": 13.11}, {"member": "e⁻ + RuF2Cl → RuFCl⁺ + F + 2 e⁻", "ωB97M-V": 13.46, "PBE0-D3(BJ)": 13.38, "r²SCAN-D4": 13.49, "B2GP-PLYP-D3(BJ)": 13.39, "CCSD(T)": 13.48}, {"member": "e⁻ + RuF3Cl → RuF2Cl⁺ + F + 2 e⁻", "note": "The singlet of RuF3Cl lies too close to its quintet to be sure of its spin. The triplet of RuF2Cl⁺ lies too close to its quintet to be sure of its spin.", "ωB97M-V": 13.43, "PBE0-D3(BJ)": 13.33, "r²SCAN-D4": 13.53, "B2GP-PLYP-D3(BJ)": 13.29, "CCSD(T)": 13.44}], "agreement": {"margin": 0.05, "all methods": {"on_each_member's_sign": {"agree": 3, "disagree": 0}, "on_each_pair's_order": {"agree": 2, "disagree": 0, "too_close_to_tell": 1}}, "PBE0-D3(BJ) against ωB97M-V": {"on_each_member's_sign": {"agree": 3, "disagree": 0}, "on_each_pair's_order": {"agree": 2, "disagree": 0, "too_close_to_tell": 1}, "mean_difference": -0.08, "mean_absolute_difference_as_percent_of_the_mean_size": 0.6, "mean_absolute_difference_in_changes_between_members_as_percent_of_their_mean_size": 9.1}, "r²SCAN-D4 against ωB97M-V": {"on_each_member's_sign": {"agree": 3, "disagree": 0}, "on_each_pair's_order": {"agree": 2, "disagree": 0, "too_close_to_tell": 1}, "mean_difference": 0.0967, "mean_absolute_difference_as_percent_of_the_mean_size": 0.7, "mean_absolute_difference_in_changes_between_members_as_percent_of_their_mean_size": 29.5}, "B2GP-PLYP-D3(BJ) against ωB97M-V": {"on_each_member's_sign": {"agree": 3, "disagree": 0}, "on_each_pair's_order": {"agree": 2, "disagree": 0, "too_close_to_tell": 1}, "mean_difference": -0.0733, "mean_absolute_difference_as_percent_of_the_mean_size": 0.6, "mean_absolute_difference_in_changes_between_members_as_percent_of_their_mean_size": 29.5}, "CCSD(T) against ωB97M-V": {"on_each_member's_sign": {"agree": 3, "disagree": 0}, "on_each_pair's_order": {"agree": 2, "disagree": 0, "too_close_to_tell": 1}, "mean_difference": 0.04, "mean_absolute_difference_as_percent_of_the_mean_size": 0.3, "mean_absolute_difference_in_changes_between_members_as_percent_of_their_mean_size": 18.2}}}, {"quantity": "the threshold at 0 K of dissociative attachment, with the electron on what remains, in eV", "methods_and_checks": ["A threshold is the least energy that an electron has to bring for the parts at rest, with no barrier or resonance calculated, and a negative one means that the step gives out energy. Single points in PySCF, in a triple-zeta basis with diffuse functions (quadruple zeta for CCSD(T)), on ωB97X-D3(BJ) structures, with a shared spin–orbit shift and, unless the value is vertical, zero-point energy. A member may never have been made. Each ion has the lowest form that any start reached. Other isomers weren't searched for, and may lie lower. Thresholds of attachment aren't checked against measurements."], "members": [{"member": "e⁻ + RuFCl → RuCl⁻ + F", "ωB97M-V": 3.48, "PBE0-D3(BJ)": 3.48, "r²SCAN-D4": 3.62, "B2GP-PLYP-D3(BJ)": 3.43, "CCSD(T)": 3.42}, {"member": "e⁻ + RuF2Cl → RuFCl⁻ + F", "ωB97M-V": 0.99, "PBE0-D3(BJ)": 1.23, "r²SCAN-D4": 1.53, "B2GP-PLYP-D3(BJ)": 1.0, "CCSD(T)": 1.0}, {"member": "e⁻ + RuF3Cl → RuF2Cl⁻ + F", "note": "CCSD(T) is unsure, since its triples move it by 0.64 eV for this value. The singlet of RuF3Cl lies too close to its quintet to be sure of its spin.", "ωB97M-V": -0.22, "PBE0-D3(BJ)": 0.18, "r²SCAN-D4": 0.82, "B2GP-PLYP-D3(BJ)": -0.01, "CCSD(T)": -0.09}], "agreement": {"margin": 0.05, "all methods": {"on_each_member's_sign": {"agree": 2, "disagree": 1}, "on_each_pair's_order": {"agree": 3, "disagree": 0}}, "PBE0-D3(BJ) against ωB97M-V": {"on_each_member's_sign": {"agree": 2, "disagree": 1}, "on_each_pair's_order": {"agree": 3, "disagree": 0}, "mean_difference": 0.213, "mean_absolute_difference_as_percent_of_the_mean_size": 13.6, "mean_absolute_difference_in_changes_between_members_as_percent_of_their_mean_size": 10.8}, "r²SCAN-D4 against ωB97M-V": {"on_each_member's_sign": {"agree": 2, "disagree": 1}, "on_each_pair's_order": {"agree": 3, "disagree": 0}, "mean_difference": 0.573, "mean_absolute_difference_as_percent_of_the_mean_size": 36.7, "mean_absolute_difference_in_changes_between_members_as_percent_of_their_mean_size": 24.3}, "B2GP-PLYP-D3(BJ) against ωB97M-V": {"on_each_member's_sign": {"agree": 2, "disagree": 0, "too_close_to_tell": 1}, "on_each_pair's_order": {"agree": 3, "disagree": 0}, "mean_difference": 0.0567, "mean_absolute_difference_as_percent_of_the_mean_size": 5.8, "mean_absolute_difference_in_changes_between_members_as_percent_of_their_mean_size": 7.0}, "CCSD(T) against ωB97M-V": {"on_each_member's_sign": {"agree": 3, "disagree": 0}, "on_each_pair's_order": {"agree": 3, "disagree": 0}, "mean_difference": 0.0267, "mean_absolute_difference_as_percent_of_the_mean_size": 4.3, "mean_absolute_difference_in_changes_between_members_as_percent_of_their_mean_size": 5.1}}}]}